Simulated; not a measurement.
{"formula": "Y6IrSi2", "space_group": "P-62m", "property": "orbital make-up of the electronic states", "method": {"name": "r²SCAN, with Löwdin's projections of the states", "program": "our DFT code", "known_error": "In our tests on 61 crystals, our DFT code and VASP agreed within 0.05 eV on a centre and 1 point on a share nine times in ten, but another choice of orbitals often changes a share by 10 to 60% of itself, and typically moves a centre by 0.1 eV, or by 0.3 for an early metal's d and 0.7 for a metal's p."}, "notes": ["Our DFT code projects the states on free atoms' orbitals, made orthogonal by Löwdin's method, and our own script averages over energy, so counts and shares are approximate.", "A shell's centre is the mean energy of the middle 80% of its filled states, over all its element's atoms, and its marks are the means around their 10% and 90% points. Its count includes its share of the bonds, so a formally empty shell has one too.", "Energies are from the Fermi level, and states are counted down to −12 eV, or −17 for Y 4d and Si 3p. A shell may have gaps between its marks, so its centre is a mean and needn't be a level. Weight in a distant band can pull a mark far out, and the centre too.", "Densities of states are of both spins, and are converged to about 5%, except beside narrow peaks and in dips. Those at the Fermi level are averaged over about 0.1 eV, so beside a steep edge they take in its tail.", "The rest of the states lies in shells that aren't named, such as most elements' outer s, or in no orbital, as between the atoms. Most metals' empty p shells aren't projected on, so their neighbours' counts and shares take in part of that weight.", "The d shell of Y is wide enough to take in part of the neighbours' states, so its weight in the filled states and at the Fermi level can be too high.", "These states are calculated without spin–orbit coupling, which would split Ir 5d.", "The remaining notes are on the crystal's structure and ground state.", "r²SCAN can give a metal moments that are too large, or that the real one lacks, and can choose the wrong order."], "structure": {"cell": {"a": 7.817, "c": 4.274}, "sites": [["Y", "3f", 0.4049, 0, 0], ["Y", "3g", 0.7461, 0, 0.5], ["Ir", "1a", 0, 0, 0], ["Si", "2d", "1/3", "2/3", 0.5]], "relaxed_in": "r²SCAN", "starting_structure": "a calculated one from the Open Quantum Materials Database"}, "values": {"filled_shells": {"Y 4d": {"electrons_per_atom": 2.0, "centre_eV": -1.88, "lower_mark_eV": -4.6, "upper_mark_eV": -0.3}, "Ir 5d": {"electrons_per_atom": 8.0, "centre_eV": -2.79, "lower_mark_eV": -3.3, "upper_mark_eV": -2.1}, "Si 3p": {"electrons_per_atom": 3.3, "centre_eV": -2.18, "lower_mark_eV": -3.4, "upper_mark_eV": -1.0}}, "states_at_the_fermi_level_per_eV_per_atom": 0.55, "mean_states_per_eV_per_atom_in_ranges_from_the_fermi_level": {"−1.5 to 0 eV": 0.6, "−0.3 to 0 eV": 0.58, "0 to 0.3 eV": 0.71, "0 to 1.5 eV": 0.9}, "shares_at_the_fermi_level_percent": {"Y 4d": 78, "Si 3p": 6, "Ir 5d": 5, "the rest": 11}, "states_at_the_fermi_level_per_eV_per_atom_of_its_element": {"Y 4d": 0.64, "Ir 5d": 0.23, "Si 3p": 0.16}}, "ground_state": {"method": "r²SCAN", "program": "our DFT code", "energy_above_hull_meV_per_atom": 64, "magnetic_order": "ferromagnetic"}, "notes_on_the_results": {"notes": ["Within 1.5 eV of the Fermi level the density of states, per eV and atom and averaged over about 0.1 eV, is highest (1.26) at +0.45 eV. It stays above half of that from +0.12 to +1.28 eV. Within 1.5 eV of the Fermi level it is lowest (0.27) at −1.20 eV."]}, "run_times": {"this_property": ["Our DFT code, r²SCAN single point with density of states (9 atoms, 288 k-points, 1,500-point k-mesh for the density of states, spin-polarised): 61 s on 16 vCPUs (Intel Xeon)."]}}